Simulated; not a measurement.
{"formula": "TlRe3Se4Cl2", "space_group": "P-1", "property": "refractive index and optical absorption", "method": {"name": "r²SCAN+rVV10 by independent particles, moved to HSE06's gap, without excitons, local fields, phonons or spin–orbit coupling", "program": "dft", "known_error": "In our tests on 54 crystals with direct gaps over 1.2 eV, it missed the refractive index measured below the gap by 3% on average, while Abbe numbers were about a quarter too high, and absorption near the edge was often only half the measured."}, "notes": ["If p, d or f levels of Tl and Re form a band edge, spin–orbit coupling mixes them, which can brighten a weak or forbidden transition, though not one that parity forbids, and can shrink the spread between polarisations.", "The onsets share the error of HSE06's gap. We have no test on such crystals, and in our tests on other compounds of early transition metals HSE06 was usually wider than the measured gap, mostly an edge of absorption, by 0.4 to 1.0 eV.", "In our tests on five halides of Tl or Pb, HSE06's gap with the coupling was 0.4 to 1.0 eV narrower than the measured one.", "Coordinates of k are in the reciprocal axes of the conventional cell.", "The remaining notes are on the crystal's structure and ground state.", "The gap in r²SCAN+rVV10 is typically 20 to 30% too narrow, by our tests."], "caution": "Some of these results are doubtful; see the notes after them.", "values": {"refractive_index_at_long_wavelengths": 2.97, "electronic_permittivity": 8.82, "refractive_index_at_589_nm": 3.33, "refractive_index_at_589_nm_by_polarisation": {"at 18° from c": 3.17, "at 39° from b": 3.29, "at 13° from a": 3.52}, "birefringence_at_long_wavelengths": 0.197, "birefringence_at_589_nm": 0.347, "abbe_number": null, "onset_of_direct_absorption_at_1_per_μm_eV": 2.39, "onset_above_band_gap_eV": 0.19, "onset_of_direct_absorption_at_10_per_μm_eV": 2.84, "direct_absorption_at_589_nm_per_μm": 0, "efficiency_of_an_ideal_solar_cell_0.5_μm_thick_by_direct_absorption_percent": 13.3}, "structure": {"cell": {"a": 6.592, "b": 8.764, "c": 8.842, "alpha": 84.94, "beta": 82.5, "gamma": 68.87}, "sites": [["Tl", "2i", 0.2012, 0.1311, 0.4672], ["Re", "2i", 0.2757, 0.4204, 0.0244], ["Re", "2i", 0.3221, 0.6839, 0.1047], ["Re", "2i", 0.4068, 0.6032, 0.8158], ["Se", "2i", 0.0209, 0.7152, 0.942], ["Se", "2i", 0.2002, 0.4967, 0.3006], ["Se", "2i", 0.3628, 0.3423, 0.7505], ["Se", "2i", 0.4557, 0.8555, 0.8978], ["Cl", "2i", 0.0848, 0.9218, 0.2414], ["Cl", "2i", 0.2872, 0.7412, 0.5758]], "relaxed_in": "r²SCAN+rVV10", "starting_structure": "a calculated one from the Materials Project"}, "ground_state": {"method": "r²SCAN+rVV10", "program": "dft", "energy_above_hull_meV_per_atom": 0, "magnetic_order": "none"}, "notes_on_the_results": {"notes": ["Every transition is moved up by 0.55 eV, which makes the least direct gap 2.36 eV, as in HSE06. The band gap in HSE06 is 2.19 eV, and without phonons nothing is absorbed between the two.", "The transition across r²SCAN+rVV10's least direct gap, at the zone-boundary point k = (0.5, 0.5, 0.5), is weak: its Kane energy 2|p|²/m is 0.11 eV, as a mean over polarisations. The first transition at that point whose mean Kane energy is 1 eV or more lies 0.53 eV higher.", "Some polarisation reaches 1 per μm at 2.36 eV, and at 2.53 eV all of them do, a spread of 0.16 eV. The first polarisation lies at 34° from a and the last nearly perpendicular to the ab plane, 86° apart.", "Up to 9 eV, the mean ε₂, smoothed by 0.1 eV, has a peak of 14 at 3.8 eV.", "The mean index rises by 0.5254 from 656 to 486 nm, for an Abbe number of 4.4, which doesn't count, since the crystal absorbs at or near those wavelengths.", "Sunlight (AM1.5G) offers 10.7 mA/cm² above the band gap of 2.19 eV, of which a film 500 nm thick on a mirror, with no reflection at its front, absorbs 7.7 by direct transitions. With only the radiative loss of a perfect absorber with that gap, a film's efficiency would be 13.3%.", "Spin–orbit coupling, which is left out, narrows the least direct gap by 0.15 eV, and may move the onsets by as much."]}, "run_times": {"this_property": ["HSE06 single point with band energies (20 atoms, 24 k-points, bands at 7 k-points): 40 s on 32 vCPUs (AMD EPYC).", "r²SCAN+rVV10 single point with independent-particle optics (20 atoms, 48 k-points, 24-point k-mesh for the optics, 253 bands, k·p interpolation between the k-points): 57 s on 16 vCPUs (AMD EPYC).", "r²SCAN+rVV10 single point with independent-particle optics (20 atoms, 48 k-points, 1 k-point for the optics, 64 empty bands): 32 s on 16 vCPUs (AMD EPYC).", "Together these used 45 vCPU-minutes."]}}